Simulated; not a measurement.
{"material": "A free film of polar orthorhombic (Pca2₁) Hf0.5Zr0.5O2 with (101) faces, 8 layers of cations thick, at its crystal's own lattice, with 3 × (HCl taken up) on each face of the cell", "series": ["A free film of polar orthorhombic (Pca2₁) Hf0.5Zr0.5O2 with (101) faces, 8 layers of cations thick, at its crystal's own lattice, with both faces ended alike. What changes is the ending.", "A free film of a compound in the phase polar orthorhombic (Pca2₁) with (101) faces, 8 layers of cations thick, at its crystal's own lattice, with 3 × (HCl taken up) on each face of the cell. What changes is the compound.", "A free film of Hf0.5Zr0.5O2 with faces that come from the fluorite cube's {110}, 8 layers of cations thick, at its crystal's own lattice, with 3 × (HCl taken up) on each face of the cell. What changes is the phase and its face.", "A free film of polar orthorhombic (Pca2₁) Hf0.5Zr0.5O2 with (101) faces, 8 layers of cations thick, at its crystal's own lattice, with n × (HCl taken up) on each face of the cell. What changes is the number n."], "method": "Plane-wave PAW DFT in VASP 6.6.1, with static nuclei and a 600 eV cutoff, on a neutral periodic film of Hf8Zr8O32Cl6H6 with 14 Å of vacuum and a dipole correction. It was cut from the crystal's r²SCAN+rVV10 structure (indexed on a cell of 5.248, 5.039 and 5.061 Å at 90.0°, 90.2° and 90.0°), with a face of 5.039 × 7.304 Å at 90.0°. Hf and Zr fill alternate planes, which cross the film. Energies are on a 2×1 k-mesh that is shifted off Γ. Levels are on a 2×2 one with Γ, which can miss a band's edge, and so are HSE06's energies, as differences from r²SCAN+rVV10's. One-shot HSE06 is HSE06's energy and levels on r²SCAN+rVV10's orbitals, without self-consistency. There is no vibrational energy, substrate or electrode. The learned potential PET-MAD, with an electrostatic term of ours, relaxed 1769 arrangements of a face on 2 cuts of the crystal, with the inside held, and then 110 whole films. It also relaxed 10 starts made from the forms that like films take at another thickness or strain, in a smaller cell or in a like compound, or from its own with Hf and Zr exchanged. This film comes from such a start. With steps from PET-MAD, r²SCAN+rVV10 relaxed 12 structures, and this is the lowest that keeps the phase. The others ended +0.04, +0.10, -0.23, +0.24, -0.26, +0.42, -0.67, -0.71, -0.76, +0.96 and +0.97 eV from it. One that only DFT keeps may have little or no barrier against leaving its phase. No larger cell was searched, and no other phase unless this film or a like one fell into it. Every atom was free, with no symmetry. The other functionals' values are single points on that structure and on its crystal's. By our own marks, a film keeps its phase if at most a twentieth of its middle layers' bonds break, as few are new, and as vectors they lie within 0.35 Å of the crystal's on average. A bond that moves by over 1.2 Å counts as broken.", "known_errors": ["We have no measured energy for this sort of ending.", "The crystals' ionisation energies in HSE06, one-shot or self-consistent, against 9 from photoemission on oxides and GaN: 7% off on average (our mark is 10%), and 3 are too large in size; the changes between them are 71% off (mark 50%), and 24 of 27 go the right way. This missed our marks.", "A search with twice the effort, from another seed, found a lower form, by over 0.02 J/m², in 3 of 34 films with an ending or moved ions that keep their phase. The largest gain was 0.09 J/m², or 8% of their mean surface energy.", "The records give the forms so found, but a film with no such start may have missed as much.", "With hydrogen on the faces, the levels depend on which of several nearly tied arrangements is lowest. In 33 of our first 94 watered films with several forms, those within 0.1 eV of each other differed by over 0.5 eV in the vacuum's step, and by up to 1.9 eV, or 30% of an ionisation energy.", "In PBEsol, Quantum ESPRESSO's energies for each area differ from VASP's by 1.1% on average, in 82 of our bare films.", "On average over the 306 of our bare Hf0.5Zr0.5O2 films that had both, one-shot HSE06 differs from self-consistent HSE06 by 0.2% in the energy for each area, +0.05 eV (+0.6%) in the ionisation energy and +0.13 eV (+2.4%) in the gap."], "doubts": ["Some of these results are doubtful; see the notes after them."], "thickness_at_the_crystal's_density_nm": 1.45, "r²SCAN+rVV10_phase": "Of the 73 bonds that its middle has as cut, it has broken 0, and it has made 0 new. As vectors they lie 0.21 Å from the crystal's. The coordination there is 6.5. So it keeps its phase. It is only metastable, as another film that was found lies 0.76 eV a cell (48 meV per cation) lower in r²SCAN+rVV10, at the same lattice. Of the 81 bonds that that one's middle has as cut, it has broken 15, and it has made 9 new. As vectors they lie 0.69 Å from the crystal's. The coordination there is 6.7. So it has left its phase, as it was cut. Of the compound's crystals that we calculated, each turned and strained to fit, the nearest to its middle is polar orthorhombic (Pca2₁), with the atoms a root-mean-square 0.10 Å off, and the next is tetragonal (P4₂/nmc), at 0.35 Å. So it may be the same phase turned or shifted.", "energies": {"about": "The film's energy over that of its crystal and the gases, for the area of its two faces, so it's their mean. The cell takes up 6 HCl, as free molecules at 0 K.", "excess_energy_J_per_m2": {"r²SCAN+rVV10": -0.122, "r²SCAN": -0.135, "PBEsol": -0.153, "LDA": -0.377, "one-shot HSE06": -0.086}, "the_compound's_usual_phase": "monoclinic (P2₁/c)", "the_film's_energy_over_that_phase's_crystal_and_the_gases_meV_per_cation": {"r²SCAN+rVV10": 3.7, "r²SCAN": 15.9, "PBEsol": 11.4, "LDA": -64.8, "one-shot HSE06": 41.6}, "its_own_crystal's_part_of_that_meV_per_cation": {"r²SCAN+rVV10": 38.7, "r²SCAN": 54.6, "PBEsol": 55.2, "LDA": 43.3, "one-shot HSE06": 66.1}, "coverage": "8.15 × (HCl taken up) per nm²", "energy_of_the_change_from_the_bare_film_eV": {"for": "each (HCl taken up)", "r²SCAN+rVV10": -1.783, "r²SCAN": -1.597, "PBEsol": -1.519, "LDA": -1.862, "one-shot HSE06": -1.446, "methods_agree_on_the_sign": "yes"}}, "r²SCAN+rVV10_stress": {"about": "The film's stress beyond its crystal's, as the mean of its two faces. It's positive where a face would shrink, and x is along the cell's first axis.", "excess_stress_N_per_m": {"xx": -2.5, "yy": -1.96, "xy": 0.69}}, "r²SCAN+rVV10_polarisation": {"the_crystal's_bound_charge_by_formal_charges": "0.87 e on each face of the cell (38 μC/cm²), positive on the bottom", "cations'_mean_shift_against_the_anions_along_x_y_and_the_normal_A": {"in_the_crystal": [0.0, -0.211, -0.197], "in_the_film's_middle": [-0.04, -0.158, -0.053]}, "about_that_shift": "The film's is the crystal's, plus the mean change in each middle cation's offset from the centre of the 8 anions that are its nearest in the unstrained crystal.", "that_shift_in_the_middle_along_the_crystal's_as_percent_of_it": 53}, "levels_eV": {"the_top's_vacuum_over_the_bottom's": {"r²SCAN+rVV10": 1.46, "r²SCAN": 1.47, "PBEsol": 1.32, "LDA": 1.31}, "about_the_edges": "Against the vacuum beside each face. The film's own edges are its last filled and first empty levels, wherever in the film they lie. The crystal's edges are those of the bulk, placed by the mean potential at the middle layers' cations, so they leave out surface states and confinement.", "the_film's_own_edges": {"r²SCAN+rVV10": {"top": {"ionisation_energy": 8.36, "electron_affinity": 5.47}, "bottom": {"ionisation_energy": 6.9, "electron_affinity": 4.01}, "gap": 2.89}, "one-shot HSE06": {"top": {"ionisation_energy": 9.02, "electron_affinity": 5.0}, "bottom": {"ionisation_energy": 7.57, "electron_affinity": 3.54}, "gap": 4.03}}, "the_crystal's_edges": {"r²SCAN+rVV10": {"top": {"ionisation_energy": 9.19, "electron_affinity": 4.69}, "bottom": {"ionisation_energy": 7.74, "electron_affinity": 3.24}, "gap": 4.5}, "one-shot HSE06": {"top": {"ionisation_energy": 9.94, "electron_affinity": 4.22}, "bottom": {"ionisation_energy": 8.49, "electron_affinity": 2.76}, "gap": 5.72}}, "change_in_the_crystal's_ionisation_energy_from_the_bare_film_as_the_faces'_mean": {"r²SCAN+rVV10": 1.8, "one-shot HSE06": 1.8, "methods_agree_on_the_sign": "yes"}}, "r²SCAN+rVV10_structure": {"about": "Coordinations are Hoppe's effective ones, with their weighted bond lengths. An anion's charge is Bader's, with its hydrogens'. A face's anions are those down to 1.2 Å under its outer layer of cations.", "space_group_within_0.05_A": "P1", "its_cut_leaves_two_like_faces": false, "the_crystal": {"coordination": 6.8, "bond_A": 2.139, "bader_charge_e": 2.67, "anions": ["4 O on 3 cations at 2.11 Å, -1.33 e", "4 O on 4 cations at 2.18 Å, -1.34 e"]}, "layers_of_cations_from_the_top": {"coordination": [6.3, 6.2, 6.3, 6.5, 6.5, 6.5, 6.6, 5.8], "bond_A": [2.193, 2.141, 2.138, 2.127, 2.13, 2.127, 2.147, 2.17], "bader_charge_e": [2.64, 2.66, 2.66, 2.67, 2.68, 2.67, 2.67, 2.62]}, "each_face's_anions_and_any_foreign_ones_inside": {"top": ["2 Cl on 1 cation at 2.43 Å, -0.63 e", "1 Cl on 2 cations at 2.76 Å, -0.71 e", "1 O on 4 cations at 2.20 Å, -1.33 e", "3 OH on 2 cations at 2.15 Å, -0.67 e"], "bottom": ["2 Cl on 1 cation at 2.62 Å, -0.67 e", "1 Cl on 2 cations at 2.60 Å, -0.66 e", "1 O on 3 cations at 2.09 Å, -1.30 e", "1 O on 4 cations at 2.20 Å, -1.34 e", "2 OH on 2 cations at 2.10 Å, -0.67 e", "1 OH on 3 cations at 2.27 Å, -0.71 e"]}, "cell_A": [[5.039, 0.0, 0.0], [0.0, 7.304, 0.0], [0.0, 0.0, 33.2]], "fractional_positions": {"Cl": "0.5701 0.3601 0.7886; 0.0949 0.6658 0.7767; 0.1290 0.8786 0.6869; 0.0349 0.4581 0.2624; 0.5664 0.7905 0.2555; 0.0861 0.0554 0.2114", "H": "0.7592 0.7111 0.7420; 0.8806 0.3173 0.7384; 0.4937 0.1087 0.7276; 0.3309 0.5202 0.3024; 0.0838 0.7203 0.2816; 0.6213 0.3161 0.2492", "Zr": "0.3450 0.4744 0.7295; 0.7035 0.7397 0.6587; 0.2814 0.9993 0.6048; 0.7341 0.2608 0.5457; 0.2522 0.5223 0.4940; 0.7239 0.7798 0.4370; 0.2598 0.0355 0.3802; 0.7486 0.3012 0.3293", "O": "0.6245 0.6928 0.7209; 0.9789 0.3433 0.7137; 0.4926 0.2131 0.7099; 0.4464 0.4875 0.6669; 0.6052 0.0081 0.6460; 0.9258 0.5214 0.6451; 0.0765 0.2119 0.6275; 0.4707 0.7161 0.6065; 0.5406 0.2842 0.6011; 0.9728 0.8126 0.6009; 0.9793 0.4779 0.5619; 0.5369 0.9838 0.5527; 0.0616 0.0939 0.5479; 0.4913 0.5164 0.5433; 0.0411 0.7509 0.5127; 0.4679 0.2376 0.4959; 0.5180 0.7766 0.4900; 0.9428 0.3465 0.4886; 0.9353 0.0057 0.4591; 0.5174 0.4987 0.4413; 0.0497 0.6188 0.4355; 0.4542 0.0273 0.4345; 0.0380 0.2631 0.4017; 0.4578 0.7565 0.3842; 0.5257 0.2840 0.3810; 0.9213 0.8887 0.3799; 0.9269 0.5364 0.3519; 0.5342 0.0193 0.3294; 0.4564 0.5311 0.3251; 0.0855 0.1618 0.3239; 0.0659 0.8268 0.2998; 0.5735 0.2408 0.2721", "Hf": "0.7395 0.2693 0.6605; 0.2400 0.4792 0.6086; 0.7442 0.7344 0.5542; 0.2532 0.9931 0.4985; 0.7235 0.2453 0.4424; 0.2545 0.5038 0.3894; 0.7191 0.7664 0.3332; 0.2733 0.0513 0.2761"}}, "notes_on_the_results": {"doubts": ["By formal charges, the crystal's polarisation and any moved ions leave over 11 μC/cm² on each face. So its energy and stress include those of the field and the changed polarisation throughout it, and aren't its faces' own.", "Any faces with which it leaves its phase are passed over, so its faces needn't be those that it has at other thicknesses.", "It lies on another cut of the crystal than the one that breaks the fewest bonds, on which it ended higher or left its phase. Its cut leaves part of a rumpled layer on each face, so each of its layers here joins parts of two. Like films may lie on either cut, and a difference between them can be mainly due to that.", "The bare film that its change counts from lies on another cut of the crystal, so that change includes rearranging the film from one cut to the other.", "The bare film that its change counts from is only metastable, 0.21 J/m² over one that has left the phase, in r²SCAN+rVV10.", "No barrier towards the lower film was calculated, so this one may only rest on a shoulder on the way there."]}, "run_times": ["a crystal's r²SCAN+rVV10 relaxation in VASP, with steps from PET-MAD, 5 runs (12 to 24 atoms): 246 to 776 s each on 16 vCPUs (AMD EPYC, Intel Xeon).", "a search of the faces with the learned potential PET-MAD, 6 runs (48 to 60 atoms): 270 to 1,067 s each on 16 vCPUs (AMD EPYC, Intel Xeon).", "a film's r²SCAN+rVV10 relaxation in VASP, with steps from PET-MAD, 19 runs (48 to 60 atoms): 386 to 2,179 s each on 16 vCPUs (AMD EPYC, Intel Xeon).", "relaxations with the learned potential PET-MAD, 9 runs (48 to 60 atoms): 37 to 87 s each on 8 vCPUs (AMD EPYC, Intel Xeon).", "a film's single points in VASP, in r²SCAN+rVV10, r²SCAN, PBEsol and the LDA, with Bader's charges by critic2, 2 runs (48 to 60 atoms): 1,227 to 1,237 s each on 16 vCPUs (AMD EPYC).", "a film's one-shot HSE06 single point in VASP, after one in r²SCAN+rVV10, 2 runs (48 to 60 atoms): 612 to 1,431 s each on 16 vCPUs (AMD EPYC).", "a crystal's single points in VASP, in r²SCAN+rVV10, r²SCAN, PBEsol and the LDA, with Bader's charges by critic2 (12 atoms): 143 s on 8 vCPUs (Intel Xeon).", "a crystal's one-shot HSE06 single point in VASP, after one in r²SCAN+rVV10, 3 runs (12 atoms): 174 to 288 s each on 8 vCPUs (AMD EPYC).", "a crystal's single points in VASP, in r²SCAN+rVV10, r²SCAN, PBEsol and the LDA, with Bader's charges by critic2, 2 runs (12 atoms): 169 to 322 s each on 16 vCPUs (AMD EPYC).", "a film's HSE06 single point in VASP, after one in r²SCAN+rVV10 (48 atoms): 5,408 s on 32 vCPUs (Intel Xeon).", "a crystal's HSE06 single point in VASP, after one in r²SCAN+rVV10 (12 atoms): 976 s on 32 vCPUs (AMD EPYC).", "a molecule's r²SCAN+rVV10 relaxation in VASP, and its single points in the other functionals (2 atoms): 239 s on 16 vCPUs (AMD EPYC)."]}